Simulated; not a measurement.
{"material": "MnAs on CdSe(10-10)", "family": "semiconductors under one contact", "design": {"semiconductor": "CdSe", "face": "(10-10)", "contact": "MnAs"}, "method": "Our DFT code. The contact is strained by up to 7% to fit the semiconductor's face, in up to eight orientations. For each, the learned potential PET-MAD searches where the two crystals end and how their outer atoms lie. Cells are ranked by its interface energy plus its energy for straining 1 nm of the contact. The lowest four, of those within 0.4 J/m² of the lowest, are relaxed in r²SCAN with PAW at 480 eV. Each alternates semiconductor and contact, with no vacuum and two interfaces, which are searched separately. Unless the face is polar, its barrier is the mean of the two. The electrostatic potential in the semiconductor's middle places the bulk's HSE06 band edges against r²SCAN's Fermi level, and the result is the mean over the cells. A cell's k-mesh is shifted to leave out the zone's centre and its other high-symmetry points, so that r²SCAN's narrow gap holds the Fermi level back less. VASP supplied the edges' small steps from the k-mesh to the true extrema, and the valence edge's rise by spin–orbit coupling.", "check_against_measurements": {"summary": "The calculated electron barriers were compared with 84 published values, for cleanly laid metals and a few silicides on 16 semiconductors, and their difference between two semiconductors under one contact was 0.42 eV off (root mean square), or 0.38 eV without two partly finished cases. Diamond, SiC, GaN and ZnO were then set aside, as their barriers had been 0.6 to 1.2 eV off in separate checks of changing the contact, and on the other eleven it was 0.30 eV off, against 0.58 eV for predicting none, with barriers that were 0.16 eV too low on average, and nearly 0.4 eV on ZnS, ZnTe and CdTe. The difference between two contacts on one III–V crystal was worse than predicting none, and so was that between two nitrides or other such compounds on Si or Ge. On Ge, counting a later comparison, six of the seven contacts that were calculated under 0.35 eV measure 0.49 to 0.60. The ordered alloys, InAs, GaSb, AlSb, AlP, BP, BAs, BeTe, CdSe, the polar faces of CdS, compound contacts on any of these but Si and Ge, hole barriers, interface energies and the effect of changing the face are unchecked.", "properties": {"electron barrier": {"bar": "missed, with an error in a change of 0.42 eV, against a bar of 0.40 and 1.50 for predicting no change, once two partly finished cases are counted", "least_change_taken_as_resolved": "0.45 eV"}}, "failed": {"a barrier's change between two contacts on one III–V crystal": "an error in a change of 0.22 eV, against a bar of 0.40 and 0.17 for predicting no change", "a barrier's change between two nitrides or other such compounds on Si or Ge": "an error in a change of 0.36 eV, against a bar of 0.40 and 0.26 for predicting no change"}}, "no_result": "2 of its 2 cells gave no result, as their electrons didn't reach self-consistency, their distances or energies were impossible, or their runs were lost.", "run_times": ["structure search with the learned potential PET-MAD, 3 runs (150 to 167 atoms): 700 to 1,548 s each on 16 vCPUs (AMD EPYC, Intel Xeon)."]}